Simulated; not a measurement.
{"formula": "Cr2O3", "space_group": "R-3c", "property": "quasiparticle band gap", "method": {"name": "G₀W₀ from r²SCAN, without phonons or spin–orbit coupling, but for the values that name the coupling", "program": "VASP 6.6.1", "known_error": "In our tests on 16 magnetic insulators of 3d metals, G₀W₀ from r²SCAN missed the measured gap, mostly an optical one, by 0.35 eV on average and by 1.1 at worst, and was usually too narrow."}, "notes": ["The d orbitals of Cr are filled as in the ground state, but neither r²SCAN nor G₀W₀ has a U.", "Excitations within a partly filled d shell can absorb light far below this gap.", "VASP gives the quasiparticle levels, in the ground state's magnetic order, and our own scripts extrapolate them in k-points and basis and interpolate them between k-points.", "Coordinates of k are in the reciprocal axes of the conventional cell.", "The remaining notes are on the crystal's structure and ground state.", "r²SCAN+U can choose the wrong magnetic order, or give one to a crystal that really has none."], "caution": "Some of these results are doubtful; see the notes after them.", "structure": {"cell": {"a": 4.967, "c": 13.635}, "sites": [["Cr", "12c", 0, 0, 0.1525], ["O", "18e", 0.3057, 0, 0.25]], "relaxed_in": "r²SCAN+U (U = 1 eV on Cr)", "starting_structure": "a measured one from the Crystallography Open Database"}, "values": {"band_gap_eV": 3.46, "gap_type": "indirect, but nearly direct", "valence_top_at": "near k = (0.17, 0.17, 0)", "conduction_bottom_at": "zone-boundary point k = (0, 0.5, 1)", "least_direct_gap_eV": 3.51, "least_direct_gap_at": "zone-boundary point k = (0, 0.5, 1)", "numerical_error_eV": 0.1, "band_gap_with_spin_orbit_eV": 3.45, "band_gap_in_r²SCAN_eV": 2.59, "quasiparticle_weight_at_valence_top": 0.7, "quasiparticle_weight_at_conduction_bottom": 0.7}, "measured": ["The measured band gap is 3.4 eV, at an unstated temperature, taken here to be of the form with space group R-3c (quoted by Jana and Śmiga, arXiv:2611.38481, 2026).", "A measured gap includes the effects of vibrations and of spin–orbit coupling, which usually narrow it, and an optical one is lower again by the exciton's binding. Where the gap is indirect, a value that isn't said to be direct or indirect may be the lowest direct gap.", "Measured: band gap 3.3 eV (mostly optical).", "Measured: band gap 3.4 eV.", "Measured on Cr2O3 (corundum, R-3c): smallest direct gap 3.2 eV (film, 300 K, UV-Vis-IR absorption)."], "ground_state": {"method": "r²SCAN+U", "program": "our DFT code", "energy_above_hull_meV_per_atom": 0, "band_gap_eV": 3.03, "magnetic_order": "antiferromagnetic"}, "notes_on_the_results": {"notes": ["Other k-points, in another valley or along a flat band, lie so near an edge in energy that whether the gap is direct is too close to tell.", "By their charge within the atoms' spheres, at the nearest k-points that were calculated, the states at the top are 72% Cr d and 19% O p, and those at the bottom 82% Cr d. In these runs r²SCAN's own gap is 2.59 eV. The electrons' permittivity ε∞, in the RPA on r²SCAN's orbitals, is 6.2 on the finest mesh. The quasiparticles' weights Z are 0.70 at the top and 0.70 at the bottom.", "Convergence: meshes of 8 and 16 k-points, with the screening and the empty bands cut off at 100 eV, put the two edge states 3.79 eV apart. Extrapolating the mesh changes that by −0.01 eV, and extrapolating the basis by −0.32 eV. These steps are numerical, and only their sum is G₀W₀'s gap. The basis's effect was found on a coarse mesh, with cutoffs of up to 400 eV, and carried to these states by a fit on their orbitals. The gap's numerical error is about ±0.10 eV, mostly from the basis.", "With spin–orbit coupling and the spins along c, the gap is 3.45 eV. The shifts are those of like states in PBEsol+U, at the edges' k-points and others near them in energy. They are found in a fixed potential, so any reordering of the d orbitals is left out. Self-consistent r²SCAN+U was tried first, but didn't finish, or didn't reach this state or find its like levels."]}, "run_times": {"this_property": ["Our DFT code, r²SCAN+U single point with band energies (10 atoms, 432 k-points, bands at 2 k-points, spin-polarised): 17 s on 4 vCPUs (AMD EPYC)."]}}